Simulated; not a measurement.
{"series": "Permittivity and gap: anatase TiO₂ with 1 M for Ti and 1 N for O in 16 formula units, in the lowest arrangement found, stress-free", "what_changes": "M", "about": "These values are gathered from the members' own records, and the series may have further members that aren't given here. A pair of members is compared in the methods that have both. The methods disagree on it if two put it in opposite orders, each by more than any stated margin, and it's otherwise too close to tell if one is within that margin. Signs are counted likewise. A percentage is null where the mean size is within the margin. Agreement between methods doesn't show that they're right.", "quantities": [{"quantity": "1000 over the mean static permittivity", "methods_and_checks": ["DFT in VASP at 0 K, in small ordered cells, from structures that the learned potential PET-MAD proposed. Each functional has its own relaxations. A ferroelectric cell's permittivity is that of one frozen domain. So a dopant or strain that makes it more polar can lower it here, and yet raise it at room temperature, by bringing the Curie point nearer. No such permittivity has a check against measurements. Of the checks against measurements that bear on such cells, r²SCAN+rVV10 passed 1 and missed 3, as the members' records say. It missed the check of changes with doping and alloying. A doped cell is one arrangement in one shape of cell, either of which can decide the sign of a change."], "members": [{"member": "P", "note": "By formal charges, its ions' shifts give a polarisation in µC/cm² of 10.4 in r²SCAN+rVV10, 10.2 in PBEsol and 10.3 in the LDA. Its own record lists a doubt.", "r²SCAN+rVV10": 24.0, "PBEsol": 22.1, "LDA": 26.3}, {"member": "Sb", "note": "By formal charges, its ions' shifts give a polarisation in µC/cm² of 1.4 in r²SCAN+rVV10, 1.5 in PBEsol and 1.4 in the LDA.", "r²SCAN+rVV10": 22.9, "PBEsol": 21.2, "LDA": 24.7}, {"member": "Ta", "note": "By formal charges, its ions' shifts give a polarisation in µC/cm² of 2.1 in r²SCAN+rVV10, 2.1 in PBEsol and 2 in the LDA.", "r²SCAN+rVV10": 20.9, "PBEsol": 19.0, "LDA": 22.4}, {"member": "V", "note": "By formal charges, its ions' shifts give a polarisation in µC/cm² of 4.8 in r²SCAN+rVV10, 4.6 in PBEsol and 4.5 in the LDA.", "r²SCAN+rVV10": 21.6, "PBEsol": 19.8, "LDA": 22.9}], "agreement": {"margin": 0.4, "all methods": {"on_each_member's_sign": {"agree": 4, "disagree": 0}, "on_each_pair's_order": {"agree": 6, "disagree": 0}}, "PBEsol against r²SCAN+rVV10": {"on_each_member's_sign": {"agree": 4, "disagree": 0}, "on_each_pair's_order": {"agree": 6, "disagree": 0}, "mean_difference": -1.82, "mean_absolute_difference_as_percent_of_the_mean_size": 8.2, "mean_absolute_difference_in_changes_between_members_as_percent_of_their_mean_size": 6.6}, "LDA against r²SCAN+rVV10": {"on_each_member's_sign": {"agree": 4, "disagree": 0}, "on_each_pair's_order": {"agree": 6, "disagree": 0}, "mean_difference": 1.72, "mean_absolute_difference_as_percent_of_the_mean_size": 7.7, "mean_absolute_difference_in_changes_between_members_as_percent_of_their_mean_size": 31.1}}}, {"quantity": "the permittivity between fields of ±1 MV/cm along the most polarisable axis", "methods_and_checks": ["DFT in VASP at 0 K, in small ordered cells, from structures that the learned potential PET-MAD proposed. Each functional has its own relaxations. Of the checks against measurements that bear on such cells, r²SCAN+rVV10 passed none and missed 1, as the members' records say. A doped cell is one arrangement in one shape of cell, either of which can decide the sign of a change."], "members": [{"member": "P", "note": "Its own record lists a doubt.", "r²SCAN+rVV10": 51.0, "PBEsol": 54.9, "LDA": 44.6}, {"member": "Sb", "r²SCAN+rVV10": 53.0, "PBEsol": 57.0, "LDA": 48.4}, {"member": "Ta", "r²SCAN+rVV10": 60.4, "PBEsol": 66.8, "LDA": 55.5}, {"member": "V", "r²SCAN+rVV10": 54.9, "PBEsol": 60.4, "LDA": 50.8}], "agreement": {"margin": 1.7, "all methods": {"on_each_member's_sign": {"agree": 4, "disagree": 0}, "on_each_pair's_order": {"agree": 6, "disagree": 0}}, "PBEsol against r²SCAN+rVV10": {"on_each_member's_sign": {"agree": 4, "disagree": 0}, "on_each_pair's_order": {"agree": 6, "disagree": 0}, "mean_difference": 4.95, "mean_absolute_difference_as_percent_of_the_mean_size": 9.0, "mean_absolute_difference_in_changes_between_members_as_percent_of_their_mean_size": 29.9}, "LDA against r²SCAN+rVV10": {"on_each_member's_sign": {"agree": 4, "disagree": 0}, "on_each_pair's_order": {"agree": 6, "disagree": 0}, "mean_difference": -5.0, "mean_absolute_difference_as_percent_of_the_mean_size": 9.1, "mean_absolute_difference_in_changes_between_members_as_percent_of_their_mean_size": 23.9}}}, {"quantity": "the gap, in eV", "methods_and_checks": ["DFT in VASP at 0 K, in small ordered cells, from structures that the learned potential PET-MAD proposed. Each functional has its own relaxations, but for the hybrids and any G₀W₀, which are on the r²SCAN+rVV10 structures. Of the checks against measurements that bear on such cells, HSE06 passed 1 and missed none, as the members' records say. A doped cell is one arrangement in one shape of cell, either of which can decide the sign of a change."], "members": [{"member": "P", "note": "Its own record lists a doubt.", "r²SCAN+rVV10": 2.35, "PBEsol": 1.97, "LDA": 1.92, "HSE06": 3.41, "dielectric-dependent hybrid": 3.34}, {"member": "Sb", "r²SCAN+rVV10": 2.07, "PBEsol": 1.74, "LDA": 1.7, "HSE06": 3.08, "dielectric-dependent hybrid": 2.99}, {"member": "Ta", "r²SCAN+rVV10": 2.12, "PBEsol": 1.77, "LDA": 1.73, "HSE06": 3.1, "dielectric-dependent hybrid": 2.99}, {"member": "V", "r²SCAN+rVV10": 2.21, "PBEsol": 1.84, "LDA": 1.78, "HSE06": 3.28, "dielectric-dependent hybrid": 3.12}], "agreement": {"margin": 0.02, "all methods": {"on_each_member's_sign": {"agree": 4, "disagree": 0}, "on_each_pair's_order": {"agree": 5, "disagree": 0, "too_close_to_tell": 1}}, "PBEsol against r²SCAN+rVV10": {"on_each_member's_sign": {"agree": 4, "disagree": 0}, "on_each_pair's_order": {"agree": 6, "disagree": 0}, "mean_difference": -0.357, "mean_absolute_difference_as_percent_of_the_mean_size": 16.3, "mean_absolute_difference_in_changes_between_members_as_percent_of_their_mean_size": 18.3}, "LDA against r²SCAN+rVV10": {"on_each_member's_sign": {"agree": 4, "disagree": 0}, "on_each_pair's_order": {"agree": 6, "disagree": 0}, "mean_difference": -0.405, "mean_absolute_difference_as_percent_of_the_mean_size": 18.5, "mean_absolute_difference_in_changes_between_members_as_percent_of_their_mean_size": 23.7}, "HSE06 against r²SCAN+rVV10": {"on_each_member's_sign": {"agree": 4, "disagree": 0}, "on_each_pair's_order": {"agree": 5, "disagree": 0, "too_close_to_tell": 1}, "mean_difference": 1.03, "mean_absolute_difference_as_percent_of_the_mean_size": 47.1, "mean_absolute_difference_in_changes_between_members_as_percent_of_their_mean_size": 34.4}, "dielectric-dependent hybrid against r²SCAN+rVV10": {"on_each_member's_sign": {"agree": 4, "disagree": 0}, "on_each_pair's_order": {"agree": 5, "disagree": 0, "too_close_to_tell": 1}, "mean_difference": 0.923, "mean_absolute_difference_as_percent_of_the_mean_size": 42.2, "mean_absolute_difference_in_changes_between_members_as_percent_of_their_mean_size": 39.8}}}]}